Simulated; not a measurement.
{"formula": "Y2Cu6Zn", "space_group": "P-3m1", "property": "plasma frequency and Fermi velocity", "method": {"name": "r²SCAN", "program": "The DFT code and BoltzTraP2 26.3.1", "known_error": "In our tests on 28 metals, its plasma frequencies missed the measured ones by 13% in the median and were mostly too high, most of all in the magnets Fe and FeSn, at 1.7 and 2.6 times the measured."}, "notes": ["BoltzTraP2 interpolated the bands from 489 irreducible k-points. The sums over the Fermi surface are at 300 K, without spin–orbit coupling. The plasma frequency is Drude's, unscreened. All electrons are taken to have one mean free path λ, which isn't calculated. Correlations that make electrons heavier are left out."], "values": {"plasma_frequency_eV": 4.73, "rms_fermi_velocity_1e5_m_per_s": 5.34, "resistivity_times_mean_free_path_1e-16_ohm_m2": 12.9, "lowest_plasma_frequency_eV": 4.54, "highest_plasma_frequency_eV": 4.81, "resistivity_times_mean_free_path_along_best_axis_1e-16_ohm_m2": 12.8, "resistivity_times_mean_free_path_along_worst_axis_1e-16_ohm_m2": 13.1}, "structure": {"cell": {"a": 5.401, "c": 5.615}, "sites": [["Y", "2d", "1/3", "2/3", 0.1554], ["Cu", "6i", 0.1787, 0.8213, 0.6597], ["Zn", "1a", 0, 0, 0]], "relaxed_in": "r²SCAN", "starting_structure": "a calculated one from the Alexandria database"}, "ground_state": {"method": "r²SCAN", "program": "dft", "energy_above_hull_meV_per_atom": 60, "magnetic_order": "none"}, "notes_on_the_results": {"notes": ["The plasma frequency is 4.81 eV in the ab plane and 4.54 along c, with a root mean square of 4.73. On their own k-mesh, these sums have 0.47 states per eV and atom at the Fermi level.", "The resistivity times λ is 12.8 × 10⁻¹⁶ Ω m² in the ab plane and 13.1 along c, with a harmonic mean of 12.9."]}, "run_times": {"this_property": ["r²SCAN single point with band energies (9 atoms, 448 k-points, bands at 76 k-points): 22 s on 4 vCPUs (AMD EPYC).", "r²SCAN single point with band energies, 4 runs (9 atoms, 448 k-points): from 9 s (bands at 162 k-points) to 16 s (bands at 320 k-points) on 16 vCPUs (AMD EPYC), summing to 56 s.", "BoltzTraP2, band interpolation and Boltzmann transport, 3 runs (9 atoms, 6 bands): from 6 s (76 irreducible k-points) to 7 s (489 irreducible k-points) on 4 vCPUs (AMD EPYC), summing to 19 s.", "Together these used 18 vCPU-minutes."]}}